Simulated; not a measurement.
{"formula": "K4OI2", "space_group": "I4/mmm", "property": "relaxed structure and formation energy", "method": {"name": "r²SCAN+rVV10", "program": "dft"}, "notes": ["A learned potential took the relaxation's first steps, and DFT finished it. No distortion of lower symmetry was looked for, except any that an order of spins or orbitals brings, so the crystal may be unstable against one.", "The values with spin–orbit coupling rest on a further run, with no atom moved. All the others leave it out.", "The hull is built from a list of measured and predicted phases of these elements, in the same method. Most of those were relaxed by a learned potential and then loosely by DFT, which in a few left the potential's cell as it was.", "A label such as K1 counts that element's sites, in the structure's order.", "The formation energy is relative to bcc K, O₂ molecules and solid I₂.", "Our list of phases has no other structure of this formula, so none was compared.", "The relaxed crystal is itself among the listed phases, one from the Materials Project.", "The gap in r²SCAN+rVV10 is typically 20 to 30% too narrow, by our tests."], "structure": {"cell": {"a": 5.215, "c": 17.321}, "sites": [["K", "4c", 0, 0.5, 0], ["K", "4e", 0, 0, 0.1478], ["O", "2a", 0, 0, 0], ["I", "4e", 0, 0, 0.3527]], "relaxed_in": "r²SCAN+rVV10", "before_relaxation": {"source": "a calculated one from the Materials Project", "space_group": "I4/mmm", "cell": {"a": 5.283, "c": 17.474}, "sites": [["K", "4c", 0, 0.5, 0], ["K", "4e", 0, 0, 0.1471], ["O", "2a", 0, 0, 0], ["I", "4e", 0, 0, 0.3531]]}}, "values": {"formation_energy_eV_per_atom": -1.527, "energy_above_hull_meV_per_atom": 0, "cohesive_energy_eV_per_atom": 2.88, "band_gap_eV": 1.74, "gap_is_direct": true, "least_direct_gap_eV": 1.74, "density_g_per_cm3": 3.0, "volume_Å3_per_atom": 33.65, "magnetic_order": "none", "formation_energy_with_spin_orbit_eV_per_atom": -1.518, "band_gap_with_spin_orbit_eV": 1.73, "least_direct_gap_with_spin_orbit_eV": 1.73, "dimensions_of_bonding": 3, "is_polar": false, "nearest_neighbours_Å": {"K–O": 2.56, "K–I": 3.55}, "neighbours": {"K1": "2 O at 2.61 Å (180° apart), 4 I at 3.65 Å and 8 K (4 at 3.65 and 4 at 3.69 Å) [KO₂I₄ octahedron]", "K2": "1 O at 2.56 Å, 5 I (1 at 3.55 and 4 at 3.69 Å) and 4 K at 3.65 Å [KOI₅ octahedron]", "O": "6 K (2 at 2.56 and 4 at 2.61 Å)", "I": "9 K (1 at 3.55, 4 at 3.65 and 4 at 3.69 Å)"}, "lowest_mixture_of_other_formulas": [{"formula": "K10O3I4", "space_group": "I4/mmm", "share_of_atoms": 0.809, "formation_energy_eV_per_atom": -1.476, "structure_is_from": "Alexandria"}, {"formula": "KI", "space_group": "Fm-3m", "share_of_atoms": 0.191, "formation_energy_eV_per_atom": -1.693, "structure_is_from": "the Materials Project"}], "energy_above_that_mixture_meV_per_atom": -9}, "notes_on_the_results": {"notes": ["No moments survive from a start with parallel spins.", "The band gap is direct, at Γ."], "on_the_method": {"known_error": "On compounds with a large volume per atom in our tests, it missed measured formation enthalpies by 0.06 eV per atom and volumes by 1.7% on average. Its competing phases and elements may have used any of our builds. Put on one zero, their energies agreed within 0.13 meV per atom in nine of ten, but about one magnetic run in fifty ended in another state."}}, "run_times": {"relaxation_and_ground_state": ["The learned potential PET-MAD, first guess at the structure, which DFT may not use (7 atoms): 12 s on 4 vCPUs (AMD EPYC).", "r²SCAN+rVV10 single point, 3 runs (7 atoms): from 5 s (32 k-points) to 9 s (36 k-points, spin-polarised) on 4 vCPUs (AMD EPYC), summing to 22 s.", "r²SCAN+rVV10 relaxation (7 atoms, 36 k-points, 5 steps): 11 s on 4 vCPUs (AMD EPYC).", "r²SCAN+rVV10 single point with band energies, 2 runs (7 atoms, 36 k-points): 7 s (bands at 4 k-points) and 10 s (bands at 49 k-points) on 4 vCPUs (AMD EPYC).", "r²SCAN+rVV10+SOC single point with band energies (7 atoms, 32 k-points, bands at 7 k-points): 10 s on 4 vCPUs (AMD EPYC).", "Together these used 4.8 vCPU-minutes."]}}